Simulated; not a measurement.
{"formula": "Ge2ON2", "space_group": "Cmc2_1", "property": "point defect", "of": {"defect": "interstitial H"}, "method": {"name": "HSE06 supercell at one k-point, with the atoms held where r²SCAN left them after a search in PBEsol, and corrected for its size", "program": "VASP 6.6.1, with our DFT code for the band gap and the permittivities, and pydefect 0.10.1 for the correction", "known_error": "Hydrogen's levels were 0.09 eV from measured ones on average in eight semiconductors, though in wide gaps it came out deep where a shallow state is also seen."}, "notes": ["Charges from +1 to −1 were calculated, in a supercell of 60 atoms whose images lie 9.8 Å apart. There, at one mean-value k-point, away from Γ, VASP relaxed eleven defect structures with PBEsol, and then, with r²SCAN, the best at each charge that the defect held. A relaxation stops, often at its first step in the second functional, once it is predicted to gain under 4 meV more in the first or 8 meV in the second, and that gain is counted. One that runs out of steps may have up to 50 meV left. The size correction (after Kumagai and Oba) uses a static permittivity of 6.6 to 7.6 by axis.", "Only its likeliest places were calculated, so a lower one may have been missed. Only the nearest neighbours are listed, so longer bonds may be left out.", "The remaining notes are on the crystal's structure and ground state.", "The gap in r²SCAN is typically 20 to 30% too narrow, by our tests."], "caution": "Some of these results are doubtful; see the notes after them.", "values": {"host_band_gap_eV": 4.43, "stable_charges": [1, -1], "transition_levels": [{"charges": "+1/-1", "above_valence_band_eV": 3.83, "below_conduction_band_eV": 0.6}]}, "structure": {"cell": {"a": 9.33, "b": 5.775, "c": 5.124}, "sites": [["Ge", "8b", 0.1751, 0.1542, 0], ["O", "4a", 0, 0.2404, 0.0817], ["N", "8b", 0.2083, 0.1283, 0.6508]], "relaxed_in": "r²SCAN", "starting_structure": "a measured one from the Crystallography Open Database"}, "ground_state": {"method": "r²SCAN", "program": "our DFT code", "energy_above_hull_meV_per_atom": 4, "magnetic_order": "none"}, "notes_on_the_results": {"notes": ["VASP then ran HSE06 on four of the defect's structures and on the perfect cell, with the atoms held. Those are the states that were stable in r²SCAN or might become so, and the hybrid hasn't tested any other charge. The valence-band top is the perfect cell's highest level, moved by r²SCAN's step from its k-point to the true top, and the gap of 4.4 eV is HSE06's by our DFT code.", "As the Fermi level rises through the gap, the defect's charge goes from +1 to −1. (+1/−1) lies 3.83 eV above the valence-band top and 0.60 eV below the conduction-band bottom. It takes more than one electron at once (negative U), and there the charge 0 lies 0.51 eV higher by a hydrogen-like estimate.", "Counting from the valence-band top, the study from r²SCAN's energies, in the same gap, has (+1/−1) at 3.72 eV.", "At a charge of +1, it has 1 N at 1.06 Å. At a charge of −1, it has 1 Ge at 1.57 Å, and one O atom has moved 0.7 Å away from it.", "HSE06 often makes so wide a gap too narrow, by a few tenths of an eV or, in the widest, by over 2 eV, so levels may lie further from one edge or both than is given, and one just inside the true gap may be missed.", "The remaining notes are on the crystal's structure and ground state.", "Only estimates put some other structures of this formula higher, so one may still be lower. They rest partly on a stored DFT result in VASP's r²SCAN, shifted by a fit to the scale of our DFT code's r²SCAN, and partly on structures that a learned potential relaxed, and DFT didn't."]}, "run_times": {"this_property": ["Our DFT code, r²SCAN single point (10 atoms, 72 k-points): 11 s on 4 vCPUs (AMD EPYC).", "Our DFT code, HSE06 single point with band energies (10 atoms, 48 k-points, bands at 2 k-points): 41 s on 16 vCPUs (AMD EPYC).", "Our DFT code, r²SCAN single point with band energies (10 atoms, 180 k-points, bands at 4 k-points): 15 s on 4 vCPUs (AMD EPYC).", "Our DFT code, r²SCAN DFPT Γ-point phonons, permittivity and Born charges with their ground state (10 atoms, 72 k-points, further k-points of its own for the field's response): 11 s on 16 vCPUs (AMD EPYC).", "pydefect, finite-size charge corrections, 16 runs: 2 to 4 s each on 4 vCPUs, summing to 37 s.", "Its runs, timed or not, include those on the perfect crystal, and the semilocal search for the defect's structures."]}}